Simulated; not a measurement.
{"formula": "C2H3O7PU", "space_group": "P2_1/c", "property": "core-level binding energy in X-ray photoemission", "of": {"line": "P 2p3/2"}, "method": {"name": "HSE06 without the valence electrons' spin–orbit coupling, with a core electron taken out of one atom in a supercell of 112 atoms, and the valence electrons relaxed (ΔSCF)", "program": "dft", "known_error": "In our tests without moments, this calculation in HSE06 missed 25 measured lines of B to Ti by 0.45 eV on average, mostly on the low side."}, "notes": ["The hole leaves the supercell charged. The DFT code adds 0.61 eV for its periodic images, with the electrons' permittivity of 2.7 to 3.1 that it gives in r²SCAN.", "Counted from the valence band's top, an energy tells as much of that top as of the atom's charge, and a spectrum that is counted from the Fermi level would lie higher.", "The energies are the calculation's own, with no measured line to set their scale. In the supercell, the DFT code's search for a lower state of the electrons was off. Satellites, vibrations and surfaces are left out.", "The remaining notes are on the crystal's structure and ground state.", "Where empty 5f levels set the gap, that in r²SCAN+rVV10 can be far narrower than a hybrid functional's, and we haven't tested it against measurement.", "With spin–orbit coupling a gap in r²SCAN+rVV10 is usually too narrow, so it needn't be nearer the real one than the gap without."], "caution": "The crystal's structure or ground state is in some doubt; see the notes after the results.", "values": {"binding_energy_from_the_valence_band_top_eV": 129.98, "counted_from": "the valence band's top"}, "structure": {"cell": {"a": 6.679, "b": 7.118, "c": 13.97, "beta": 103.78}, "sites": [["U", "4e", 0.1452, 0.1681, 0.2375], ["H", "4e", 0.1077, 0.6228, 0.0441], ["H", "4e", 0.3433, 0.4967, 0.0683], ["H", "4e", 0.5007, 0.6293, 0.4422], ["C", "4e", 0.2717, 0.6294, 0.0812], ["C", "4e", 0.3658, 0.7084, 0.539], ["P", "4e", 0.2924, 0.6674, 0.2105], ["O", "4e", 0.0535, 0.2036, 0.1092], ["O", "4e", 0.1552, 0.6651, 0.7247], ["O", "4e", 0.1877, 0.5017, 0.2508], ["O", "4e", 0.2258, 0.1392, 0.3668], ["O", "4e", 0.379, 0.5533, 0.5787], ["O", "4e", 0.4301, 0.7547, 0.9599], ["O", "4e", 0.4846, 0.1957, 0.2362]], "relaxed_in": "r²SCAN+rVV10", "starting_structure": "a measured one from the Crystallography Open Database"}, "ground_state": {"method": "r²SCAN+rVV10", "program": "dft", "energy_above_hull_meV_per_atom": 128, "magnetic_order": "none"}, "notes_on_the_results": {"notes": ["The same calculation in plain r²SCAN gives 132.67 eV. Part of that difference is the core's own, and alike in all of the element's crystals.", "The remaining notes are on the crystal's structure and ground state.", "The ground state's band edges weren't searched for again with spin–orbit coupling, so its gap with that may be too wide."]}, "run_times": {"this_property": ["HSE06 single point (56 atoms, 8 k-points): 2.5 min on 16 vCPUs (AMD EPYC).", "r²SCAN DFPT permittivity and Born charges with their ground state (56 atoms, 36 k-points, 144-point k-mesh for the field's response in a reduced basis): 7.7 min on 16 vCPUs (AMD EPYC).", "pydefect, image-charge correction: 2 s on 4 vCPUs (AMD EPYC).", "HSE06 ΔSCF core-level binding energy from a ground state and a spin-polarised core-hole run (112 atoms, 4 k-points): 35 min on 32 vCPUs (Intel Xeon).", "r²SCAN+rVV10 single point (56 atoms, 8 k-points): 26 s on 4 vCPUs (Intel Xeon).", "r²SCAN single point (56 atoms, 8 k-points): 39 s on 4 vCPUs (Intel Xeon).", "r²SCAN ΔSCF core-level binding energy from a ground state and a spin-polarised core-hole run (112 atoms, 4 k-points): 90 s on 16 vCPUs (AMD EPYC).", "Together these used 22 vCPU-hours."]}}